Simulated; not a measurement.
{"formula": "HoHg", "space_group": "Pm-3m", "property": "optical response and colour of a metal", "method": {"name": "r²SCAN", "program": "our DFT code", "known_error": "In our tests on 21 metals, its reflectance near 633 nm missed the measured one by 4 percentage points in the median, but by 19 to 28 in copper, TiN and AuAl₂, and in an earlier test by 38 in VN."}, "notes": ["The spectrum is that of independent particles, without local fields or spin–orbit coupling. The free electrons' damping isn't calculated, but taken as 0.1 eV. The transitions between bands are smeared by 0.1 eV, and their lifetimes, which would smooth peaks and dips, are left out.", "A reflectance is a flat surface's at normal incidence, and the colour is that of its mirror reflection in daylight. They and ε are means over polarisations. The film is free-standing and has that mean ε, and the sunlight is AM1.5G. The sphere is far smaller than the wavelength, and a value for a range is a mean over photon energy. The dip is the lowest clear local minimum from 390 to 750 nm, and its place is only rough.", "The 4f electrons of Ho are held in the core, so every transition from or to them is missing.", "The lowest plasmon is taken as the first energy at which ε₁ rises through zero with an ε₂ under 2, or under 5 if that zero is sharp. The strongest peak of energy loss can lie far higher.", "The remaining notes are on the crystal's structure and ground state.", "Ho is calculated as trivalent, with its 4f electrons held in the core, so their moment and levels are left out. Its PAW file is pslibrary's, regenerated with an added f projector that was set by agreement with VASP.", "The ground state's values with spin–orbit coupling are our DFT code's without it, plus the changes that VASP finds in r²SCAN, since our DFT code can't add it with our PAW files that hold 4f electrons in the core."], "values": {"unscreened_plasma_energy_of_free_electrons_eV": 4.92, "lowest_plasmon_eV": 7.4, "interband_onset_eV": null, "reflectance_percent": {"450 nm": 53, "550 nm": 49, "633 nm": 48, "650 nm": 49}, "permittivity_at_633_nm": {"ε1": 1.7, "ε2": 16}, "dip_in_reflectance": {"wavelength_nm": 620, "reflectance_percent": 48}, "interband_ε2": {"0.5 eV": 21, "0.75 eV": 14, "1 eV": 13, "1.25 eV": 17, "1.5 eV": 20, "2 eV": 16, "3 eV": 13, "5 eV": 5.3}, "colour_CIELAB": {"L*": 75, "a*": 1, "b*": -3, "C*": 4}, "sunlight_absorbed_by_an_opaque_piece_percent": 45, "daylight_through_a_10_nm_film_percent": 27, "absorption_of_a_small_sphere_in_water_um2_per_um3": {"400 to 700 nm": 16, "700 to 1350 nm": 7.5}, "mean_interband_ε2_from_800_to_2500_nm": 16}, "structure": {"cell": {"a": 3.671}, "sites": [["Ho", "1a", 0, 0, 0], ["Hg", "1b", 0.5, 0.5, 0.5]], "relaxed_in": "r²SCAN", "starting_structure": "a measured one from the Crystallography Open Database"}, "ground_state": {"method": "r²SCAN", "program": "our DFT code", "energy_above_hull_meV_per_atom": 0, "magnetic_order_without_4f_moments": "none"}, "notes_on_the_results": {"notes": ["The mean ε₁ first rises through zero at 1.18 eV, but with an ε₂ of 17 that is too damped to count as a plasmon. The lowest zero that is sharp, or has little loss, is the plasmon at 7.40 eV.", "Up to 8 eV, the mean ε₂ of the transitions between bands has local peaks of 20 at 1.5 eV and 6.8 at 6.2 eV. It is already over 1 at 0.3 eV, the lowest energy that is looked at, so no onset is given. A clear window, in which it stays under 1 just above the plasmon, is looked for only where the plasmon lies under 5 eV.", "Between 0.5 and 5 eV, a small sphere of it in water absorbs with its most prominent peak at 4.52 eV, where its cross-section for each volume is 100 μm² per μm³ and ε is −2.1 + 4.4i. The sphere's plasmon needs ε₁ near −3.5 and a small ε₂."]}, "run_times": {"this_property": ["Our DFT code, r²SCAN single point with independent-particle optics (2 atoms, 1,372 k-points, 20 empty bands): 13 s on 4 vCPUs (AMD EPYC)."]}}